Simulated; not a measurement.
{"formula": "Cu2CdGeTe2Se2", "space_group": "Fmm2", "property": "point defect", "of": {"defect": "In on Cd's site"}, "method": {"name": "r²SCAN+rVV10 supercell at one k-point, searched from several starting structures in PBEsol, corrected for its size, and set against HSE06's band edges", "program": "VASP 6.6.1, with our DFT code for the band edges and the permittivity, and pydefect 0.10.1 for the correction", "known_error": "Twenty donors' levels were 0.15 eV from measured ones on average, but the seven deeper than 0.1 eV were 0.4 off and the worst 1.4; formation energies were 0.5 eV off for Schottky and Frenkel pairs, nearly all in halides, and a like calculation of neutral oxygen vacancies was 0.8 eV off; those tests had no host whose gap r²SCAN closes."}, "notes": ["Charges from +1 to −1 were calculated, in a supercell of 48 atoms whose images lie 11.0 Å apart. There, at one mean-value k-point, away from Γ, VASP relaxed eleven defect structures with PBEsol, and then, with r²SCAN+rVV10, the best at each charge that the defect held. A relaxation stops, often at its first step in the second functional, once it is predicted to gain under 4 meV more in the first or 8 meV in the second, and that gain is counted. One that runs out of steps may have up to 50 meV left. The size correction (after Kumagai and Oba) uses a static permittivity of 12.8 to 13.6 by axis, from our DFT code's perturbation theory with r²SCAN. That functional gives this crystal a direct gap of only 0.06 eV, so the permittivity is a rough one, from a coarse k-mesh that avoids the points of high symmetry.", "The remaining notes are on the crystal's structure and ground state.", "r²SCAN+rVV10 puts Cu's and Ag's filled d levels too high, so such a compound's gap is typically 0.6 to 1.1 eV too narrow, and can close."], "caution": "Some of these results are doubtful; see the notes after them.", "structure": {"cell": {"a": 8.407, "b": 8.452, "c": 11.439}, "sites": [["Cu", "8b", 0.25, 0.25, 0], ["Cd", "4a", 0, 0, 0.2255], ["Ge", "4a", 0, 0, 0.732], ["Te", "8c", 0, 0.2381, 0.8752], ["Se", "8d", 0.2285, 0, 0.6016]], "relaxed_in": "r²SCAN+rVV10", "starting_structure": "a calculated one from the Open Quantum Materials Database"}, "values": {"host_band_gap_eV": 0.61, "stable_charges": [1, 0], "transition_levels": [{"charges": "+1/0", "above_valence_band_eV": 0.59, "below_conduction_band_eV": 0.02, "kind": "shallow donor"}], "formation_energy_with_fermi_level_at_valence_band_top_eV": {"+1": 0.03, "0": 0.62}, "formation_energy_with_fermi_level_in_mid_gap_eV": 0.33, "growth_for_these_energies": {"favours_the_defect": "most", "chemical_potentials_from_elements_at_0_K_eV": {"In": -1.07, "Cd": -0.95}, "in_equilibrium_with": ["the phases into which the crystal would decompose, in its place", "elemental Ge", "solid CdSe from the Materials Project", "solid GeTe from Alexandria", "solid Cu₅Ge₂Se₇ (structure by analogy)", "solid Cu₃GeTe₄ (structure by analogy)", "solid InGeSe₃ from OQMD"]}}, "ground_state": {"method": "r²SCAN+rVV10", "program": "our DFT code", "energy_above_hull_meV_per_atom": 30, "magnetic_order": "none"}, "notes_on_the_results": {"notes": ["Aligned by the mean electrostatic potential, HSE06's valence-band top lies 0.42 eV below r²SCAN+rVV10's, and its conduction-band bottom 0.15 eV above r²SCAN+rVV10's, whose gap is 0.04 eV with the supercell's settings. Since its bands meet or nearly do, r²SCAN+rVV10's edges needn't be the same states as HSE06's, so whatever rests on them is rough. Spin–orbit coupling is left out, and may narrow that gap by up to a few tenths of an eV. Unless it is said below, a deep level stays put while those edges move, so its depth changes by that edge's shift.", "The level (+1/0) is shallow: no deeper state of its electron was found by a search that began in PBEsol, and a hydrogen-like model with a calculated band mass of 0.22 free-electron masses binds it by roughly 0.017 eV.", "At a charge of +1, it has 2 Se at 2.66 Å and 2 Te at 2.78 Å, where Cd had 2 Se at 2.69 Å and 2 Te at 2.80 Å.", "These energies put the crystal 30 meV per atom above its competing phases of other formulas, which is within the functional's error, so it is taken as level with them, which narrows the chemical potentials' range or fixes them.", "With the Fermi level at the valence-band top, the formation energy is 2.08 eV at a charge of −1. By these runs that charge is never stable, and in a larger cell the defect may not keep it.", "With so narrow a gap in r²SCAN the bands are far from parabolic, so the band mass is rough, and so is a shallow level's depth. Only the nearest neighbours are listed, so longer bonds may be left out."]}, "run_times": {"this_property": ["Our DFT code, r²SCAN single point, 2 runs (8 atoms): 12 s (4×4×4 k-mesh) and 37 s (432 k-points) on 4 vCPUs (AMD EPYC).", "Our DFT code, r²SCAN single point with band energies (8 atoms, 245 k-points, bands at 183 k-points): 16 s on 16 vCPUs (AMD EPYC).", "Our DFT code, r²SCAN single point with band energies, 3 runs (8 atoms): from 17 s (5×5×5 k-mesh, bands at 4 k-points) to 25 s (245 k-points, bands at 4 k-points) on 4 vCPUs (AMD EPYC), summing to 64 s.", "Our DFT code, HSE06 single point with band energies, 2 runs (8 atoms, 75 k-points): 90 s (bands at 4 k-points) and 1.7 min (bands at 3 k-points) on 16 vCPUs (AMD EPYC).", "Our DFT code, HSE06 single point (8 atoms, 75 k-points): 66 s on 16 vCPUs (AMD EPYC).", "Our DFT code, r²SCAN DFPT permittivity and Born charges with their ground state (8 atoms, 45 k-points): 14 min on 4 vCPUs (AMD EPYC).", "Our DFT code, r²SCAN DFPT Γ-point phonons with their ground state (8 atoms, 45 k-points): 14 min on 16 vCPUs (AMD EPYC).", "pydefect, finite-size charge corrections, 10 runs: 2 s each on 4 vCPUs, summing to 20 s.", "Its runs, timed or not, include those on the perfect crystal, and any on an element, but not those behind its hull of competing phases."]}}